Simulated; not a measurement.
{"formula": "CaFe3(CO3)4", "space_group": "R3", "property": "surface energy and band edges", "of": {"face": "(1 0 -1 1)", "terminations": ["O, with O at 0.15 Å and FeO at 0.57 Å beneath it as cut", "O, with O at 0.67 Å and C at 0.90 Å beneath it as cut"]}, "method": {"name": "r²SCAN+U (U = 2.5 eV on Fe) on a slab", "program": "dft"}, "notes": ["The cut breaks 8.1 Fe–O (2.06 to 2.24 Å) and 5.4 Ca–O (2.41 to 2.97 Å) bonds per nm², for the two new faces together.", "The slab's two sides differ, so its energy and stress are their means, and any pair of numbers is in the order of the terminations.", "With a U, the d or f electrons at a face may have several states, and no other was sought.", "The slab is bare and stoichiometric. A learned potential (PET-OMat) chose its cut.", "The remaining notes are on the crystal's structure and ground state.", "In our tests on oxides, the gap in r²SCAN with a U missed measured ones by 0.5 eV on average, and was about as often too wide as too narrow.", "r²SCAN+U can choose the wrong magnetic order, or give one to a crystal that really has none.", "With a U, an order of the d orbitals can distort a crystal far more than it really does."], "caution": "Some of these results are doubtful; see the notes after them.", "structure": {"cell": {"a": 9.598, "c": 7.982}, "sites": [["Ca", "3a", 0, 0, 0], ["Fe", "9b", 0.0066, 0.5422, 0.0175], ["C", "3a", 0, 0, 0.519], ["C", "9b", 0.1264, 0.3337, 0.8533], ["O", "9b", 0.0151, 0.6, 0.5403], ["O", "9b", 0.1288, 0.4531, 0.4991], ["O", "9b", 0.1346, 0.1331, 0.5192], ["O", "9b", 0.1405, 0.4733, 0.8568]], "relaxed_in": "r²SCAN+U (U = 2.5 eV on Fe)", "starting_structure": "a calculated one from the Alexandria database", "slab": {"atoms": 120, "thickness_A": 17.3, "surface_cell": {"a": 7.68, "b": 9.6, "gamma": 90.0}}}, "values": {"mean_surface_energy_J_per_m2": null, "ionisation_energy_eV": null, "electron_affinity_eV": null}, "ground_state": {"method": "r²SCAN+U", "program": "dft", "energy_above_hull_meV_per_atom": 18, "magnetic_order": "antiferromagnetic"}, "notes_on_the_results": {"notes": ["Those differ slightly, which adds to the error of any difference between the runs, and can by itself fail a check.", "As cut, the slab has an electric field inside, from a polar cut or from charge that passes between its sides, and it wasn't relaxed. Another termination of this face needn't have one. Such a field tilts a slab's levels, and makes its energy depend on its thickness. So its figures are unreliable, and none is given as a value.", "The remaining notes are on the crystal's structure and ground state.", "The crystal's relaxation began in space group R32 with 20 atoms in the primitive cell, and didn't keep that symmetry."], "on_the_method": {"known_error": "None applies, since it gives no value."}}, "run_times": {"this_property": ["The learned potential PET-OMat, first guess at the structure, which DFT may not use (40 atoms): 14 s on 4 vCPUs (AMD EPYC).", "The learned potential PET-OMat, screening and relaxations of candidate slabs, 7 runs: from 12 s (at most 96 atoms) to 13 min (at most 200 atoms, 8 faces) on 16 vCPUs, summing to 42 min.", "r²SCAN+U single point, 7 runs (spin-polarised): from 32 s (40 atoms, 45 k-points) to 8.7 min (120 atoms, 12 k-points, cell with vacuum) on 16 vCPUs, summing to 24 min.", "r²SCAN+U single point, 3 runs (320 atoms, 4 k-points, spin-polarised, cell with vacuum): 15 to 22 min each on 32 vCPUs, summing to 56 min.", "r²SCAN+U single point, with its SCF unconverged (120 atoms, 12 k-points, spin-polarised, cell with vacuum): 53 min on 16 vCPUs (AMD EPYC).", "r²SCAN+U single point, with its SCF unconverged, 8 runs (spin-polarised, cell with vacuum): from 60 min (240 atoms, 4 k-points) to 6.0 h (320 atoms, 4 k-points) on 32 vCPUs, summing to 19 h.", "r²SCAN+U single point (120 atoms, 12 k-points, spin-polarised, cell with vacuum): 75 min on 32 vCPUs (Intel Xeon).", "r²SCAN+U single point, out of memory, 4 runs (spin-polarised, cell with vacuum): from 21 s (120 atoms, 54 k-points) to 61 s (320 atoms, 4 k-points) on 32 vCPUs, summing to 2.6 min.", "r²SCAN+U single point with band energies, 2 runs (40 atoms, bands at 1 k-point, spin-polarised): 24 s (24 k-points) and 27 s (12 k-points) on 16 vCPUs (Intel Xeon).", "HSE06 single point with band energies (40 atoms, 12 k-points, bands at 5 k-points, spin-polarised): 2.5 min on 16 vCPUs (AMD EPYC).", "Together these used 707 vCPU-hours.", "These runs were for 10 cuts of its faces together."]}}